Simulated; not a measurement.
{"formula": "Cu3Cr4O12", "space_group": "Im-3", "property": "plasma frequency and Fermi velocity", "method": {"name": "r²SCAN+U (U = 3 eV on Cu and 1 eV on Cr)", "program": "The DFT code and BoltzTraP2 26.3.1", "known_error": "In our tests on 28 metals, its plasma frequencies missed the measured ones by 13% in the median and were mostly too high, most of all in the magnets Fe and FeSn, at 1.7 and 2.6 times the measured."}, "notes": ["BoltzTraP2 interpolated the bands from 686 irreducible k-points. The sums over the Fermi surface are at 300 K, without spin–orbit coupling, averaged over magnetic domains. The plasma frequency is Drude's, unscreened. All electrons are taken to have one mean free path λ, which isn't calculated. Correlations that make electrons heavier are left out.", "These figures depend on the U, and this method can leave a real Mott insulator metallic.", "These are the figures of the magnetic order that is given, and can change much with that order.", "The remaining notes are on the crystal's structure and ground state.", "r²SCAN+U can choose the wrong magnetic order, or give one to a crystal that really has none."], "caution": "Some of these results are doubtful; see the notes after them.", "values": {"plasma_frequency_eV": 1.48, "rms_fermi_velocity_1e5_m_per_s": 1.93, "resistivity_times_mean_free_path_1e-16_ohm_m2": 47.5}, "structure": {"cell": {"a": 7.149}, "sites": [["Cu", "6b", 0, 0.5, 0.5], ["Cr", "8c", 0.25, 0.25, 0.25], ["O", "24g", 0, 0.1793, 0.3135]], "relaxed_in": "r²SCAN+U (U = 3 eV on Cu and 1 eV on Cr)", "starting_structure": "a calculated one from the Alexandria database"}, "ground_state": {"method": "r²SCAN+U", "program": "dft", "energy_above_hull_meV_per_atom": 94, "magnetic_order": "antiferromagnetic"}, "notes_on_the_results": {"notes": ["On their own k-mesh, these sums have 0.22 states per eV and atom at the Fermi level.", "In this method it has few carriers, whose number rests on a slight overlap of the bands, so these figures are only rough.", "The remaining notes are on the crystal's structure and ground state.", "In its magnetic order, a distortion strains the crystal by up to 0.9% and shifts atoms by up to 0.02 Å, which is averaged out in the structure that is given.", "The crystal comes out as a metal with its U, which suits insulators: a U favours moments, and an order of charges or orbitals that would open a gap can be missed."]}, "run_times": {"this_property": ["r²SCAN+U single point with band energies, 12 runs (38 atoms, 256 k-points, spin-polarised): from 84 s (bands at 45 k-points) to 3.5 min (bands at 250 k-points) on 16 vCPUs (AMD EPYC), summing to 28 min.", "BoltzTraP2, band interpolation and Boltzmann transport, 4 runs (38 atoms): from 3 s (18 bands, 45 irreducible k-points) to 8 s (20 bands, 686 irreducible k-points) on 4 vCPUs (AMD EPYC), summing to 20 s.", "Together these used 7.6 vCPU-hours."]}}